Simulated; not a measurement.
{"formula": "PdAgAu4", "space_group": "P-1", "property": "electric field gradients and quadrupole couplings", "method": {"name": "r²SCAN", "program": "our DFT code", "known_error": "These runs use's own PAW data, which differ from the ground state's."}, "notes": ["The gradients are for atoms at rest. Vzz is the tensor's principal value of largest size. A coupling is the size of eQVzz/h, for the isotope's tabulated quadrupole moment Q (Stone, IAEA, INDC(NDS)-0833, 2021). A site's number counts its element's sites in the structure's order.", "Spin–orbit coupling is left out, which can move the gradients at and beside Au. In our tests it moved some heavy elements' by next to nothing, and Bi's in Bi₂Se₃ by over half."], "caution": "Some of these results are doubtful; see the notes after them.", "structure": {"cell": {"a": 4.954, "b": 5.632, "c": 8.595, "alpha": 104.9, "beta": 90.21, "gamma": 116.98}, "sites": [["Pd", "2i", 0.0393, 0.249, 0.4557], ["Ag", "2i", 0.4536, 0.7487, 0.0434], ["Au", "2i", 0.0394, 0.2465, 0.7858], ["Au", "2i", 0.0437, 0.2475, 0.1252], ["Au", "2i", 0.4525, 0.7436, 0.7062], ["Au", "2i", 0.4611, 0.751, 0.3796]], "relaxed_in": "r²SCAN", "starting_structure": "a calculated one from the Alexandria database"}, "values": {"sites": {"Pd": {"Vzz_1e21_V_per_m2": -1.42, "asymmetry": 0.34, "isotope": "105Pd", "quadrupole_coupling_size_MHz": 22.7, "highest_NQR_line_MHz": 6.67}, "Ag": {"Vzz_1e21_V_per_m2": 2.08, "asymmetry": 0.27}, "Au1": {"Vzz_1e21_V_per_m2": -2.76, "asymmetry": 0.99, "isotope": "197Au", "quadrupole_coupling_size_MHz": 36.5, "highest_NQR_line_MHz": 21.1}, "Au2": {"Vzz_1e21_V_per_m2": 4.47, "asymmetry": 0.81, "Vzz_axis": "towards a neighbouring Ag", "isotope": "197Au", "quadrupole_coupling_size_MHz": 59.1, "highest_NQR_line_MHz": 32.6}, "Au3": {"Vzz_1e21_V_per_m2": -3.14, "asymmetry": 0.54, "Vzz_axis": "at 27° to its shortest bond (to Pd)", "isotope": "197Au", "quadrupole_coupling_size_MHz": 41.5, "highest_NQR_line_MHz": 21.7}, "Au4": {"Vzz_1e21_V_per_m2": -2.87, "asymmetry": 0.6, "Vzz_axis": "at 79° to its shortest bond (to Au)", "isotope": "197Au", "quadrupole_coupling_size_MHz": 37.9, "highest_NQR_line_MHz": 20.1}}}, "ground_state": {"method": "r²SCAN", "program": "our DFT code", "energy_above_hull_meV_per_atom": 17, "magnetic_order": "none"}, "notes_on_the_results": {"notes": ["At Au1, a coarser mesh of k-points changes the gradient by 24%.", "At Au2, a coarser mesh of k-points changes the gradient by 14%.", "At Au3, a coarser mesh of k-points changes the gradient by 13%.", "At Au4, a coarser mesh of k-points changes the gradient by 13%.", "By Löwdin's projections in our DFT code, Au2's d orbitals hold 9.78 electrons, and dxy + dx²−y² − (dxz + dyz)/2 − dz² is −0.01, with z along the axis of Vzz; Au3's d orbitals hold 9.77 electrons, and dxy + dx²−y² − (dxz + dyz)/2 − dz² is +0.01, with z along the axis of Vzz; Au4's d orbitals hold 9.77 electrons, and dxy + dx²−y² − (dxz + dyz)/2 − dz² is 0.00, with z along the axis of Vzz. These counts move charge from anions to cations, so they compare only between sites with like neighbours, and to about 0.03 electron. A positive imbalance makes Vzz more positive, but uneven p orbitals, which aren't counted, often outweigh it.", "The gradient at Pd is what is left of large parts that cancel. In our repeats of gradients over 0.3 × 10²¹ V/m² that passed our other checks, our DFT code's and VASP's sizes differed by over a quarter at 3 of 36 sites of Pd.", "The gradient at Au1, Au2, Au3 and Au4 is less sure than the known error says. Those of linear gold(I) were 11 to 38% too small, and those of square-planar gold(III) up to 1.9 mm/s off, most of all where the measured one is near zero.", "At Pd and Ag, a coarser mesh of k-points may change the gradient by up to a quarter, or by 0.04 × 10²¹ V/m² where it is small.", "Where the asymmetry is near 1, Vzz's sign and axis say little."]}, "run_times": {"this_property": ["Our DFT code, r²SCAN single point with electric field gradients (12 atoms, 1,008 k-points): 2.3 min on 16 vCPUs (Intel Xeon).", "Our DFT code, r²SCAN single point with electric field gradients on a coarser k-mesh as a check (12 atoms, 450 k-points): 34 s on 16 vCPUs (Intel Xeon).", "Our DFT code, r²SCAN single point (12 atoms, 450 k-points): 34 s on 16 vCPUs (AMD EPYC).", "Together these used 55 vCPU-minutes."]}}